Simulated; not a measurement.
{"formula": "MgB2O4", "space_group": "Pbcn", "property": "electric field gradients and quadrupole couplings", "method": {"name": "r²SCAN", "program": "dft", "known_error": "In our tests on 74 crystals, 83 quadrupole couplings of various elements lay typically 10% from the measured ones, and within 25% four times in five, though small ones can be far off."}, "notes": ["The gradients are for atoms at rest. Vzz is the tensor's principal value of largest size. A coupling is the size of eQVzz/h, for the isotope's tabulated quadrupole moment Q (Stone, IAEA, INDC(NDS)-0833, 2021). A site's number counts its element's sites in the structure's order.", "The remaining notes are on the crystal's structure and ground state.", "The gap in r²SCAN is typically 20 to 30% too narrow, by our tests."], "caution": "The crystal's structure or ground state is in some doubt; see the notes after the results.", "structure": {"cell": {"a": 11.12, "b": 4.31, "c": 5.671}, "sites": [["Mg", "4c", 0, 0.1254, 0.25], ["B", "8d", 0.1915, 0.3235, 0.5919], ["O", "8d", 0.0828, 0.2071, 0.5552], ["O", "8d", 0.2043, 0.3546, 0.1149]], "relaxed_in": "r²SCAN", "starting_structure": "a guess, made by putting other elements into another crystal's structure, and relaxing or resizing it with learned potentials"}, "values": {"sites": {"Mg": {"Vzz_1e21_V_per_m2": -2.71, "asymmetry": 0.01, "isotope": "25Mg", "quadrupole_coupling_size_MHz": 13.1, "highest_NQR_line_MHz": 3.92}, "B": {"Vzz_1e21_V_per_m2": 2.74, "asymmetry": 0.45, "Vzz_axis": "at 89° to its shortest bond (to O)", "isotope": "11B", "quadrupole_coupling_size_MHz": 2.69, "highest_NQR_line_MHz": 1.39}, "O1": {"Vzz_1e21_V_per_m2": -7.4, "asymmetry": 0.46, "isotope": "17O", "quadrupole_coupling_size_MHz": 4.58, "highest_NQR_line_MHz": 1.32}, "O2": {"Vzz_1e21_V_per_m2": 8.62, "asymmetry": 0.5, "isotope": "17O", "quadrupole_coupling_size_MHz": 5.33, "highest_NQR_line_MHz": 1.53}}}, "ground_state": {"method": "r²SCAN", "program": "dft", "energy_above_hull_meV_per_atom": 69, "magnetic_order": "none"}, "notes_on_the_results": {"notes": ["By Löwdin's projections, B's p orbital along the axis of Vzz holds 0.51 electrons, and the two across it 0.63 each on average. These counts move charge from anions to cations, so they compare only between sites with like neighbours, and to about 0.03 electron. In our tests an imbalance of under 0.2 electron followed the gradient poorly.", "The remaining notes are on the crystal's structure and ground state.", "Another structure of this formula, one from OQMD in space group C2/c, lies 36 meV per atom below the crystal."]}, "run_times": {"this_property": ["r²SCAN single point with electric field gradients (28 atoms, 140 k-points): 8 s on 16 vCPUs (AMD EPYC).", "r²SCAN single point (28 atoms, 140 k-points): 9 s on 16 vCPUs (AMD EPYC).", "Together these used 4.5 vCPU-minutes."]}}